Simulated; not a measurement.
{"formula": "Sr3InP3", "space_group": "Pnma", "property": "relaxed structure and formation energy", "method": {"name": "r²SCAN+rVV10", "program": "dft", "known_error": "On compounds with a large volume per atom in our tests, it missed measured formation enthalpies by 0.06 eV per atom and volumes by 1.7% on average. Its competing phases and elements may have used one too. Put on one zero, their energies agreed within 0.13 meV per atom in nine of ten, but about one magnetic run in fifty ended in another state."}, "notes": ["A learned potential took the relaxation's first steps, and DFT finished it. No distortion of lower symmetry was looked for, except any that an order of spins or orbitals brings, so the crystal may be unstable against one.", "The hull is built from a list of measured and predicted phases of these elements, in the same method. Most of those were relaxed by a learned potential and then loosely by DFT, which in a few left the potential's cell as it was.", "A label such as Sr1 counts that element's sites, in the structure's order.", "The formation energy is relative to fcc Sr (ferromagnetic in r²SCAN+rVV10, unlike the real metal; the moments lower that metal by about 8 meV per Sr atom), fcc In and black P (measured enthalpies usually start from red P or else from white P, which lies higher)."], "caution": "Some of these results are doubtful; see the notes after them.", "structure": {"cell": {"a": 12.818, "b": 4.324, "c": 13.825}, "sites": [["Sr", "4c", 0.0737, 0.25, 0.1045], ["Sr", "4c", 0.2742, 0.25, 0.2935], ["Sr", "4c", 0.3562, 0.25, 0.003], ["In", "4c", 0.0526, 0.25, 0.7018], ["P", "4c", 0.0467, 0.25, 0.3564], ["P", "4c", 0.0952, 0.25, 0.885], ["P", "4c", 0.2416, 0.25, 0.6281]], "relaxed_in": "r²SCAN+rVV10", "before_relaxation": {"source": "a measured one from the Crystallography Open Database", "space_group": "Pnma", "cell": {"a": 12.809, "b": 4.33, "c": 13.866}, "sites": [["Sr", "4c", 0.0727, 0.25, 0.1055], ["Sr", "4c", 0.2738, 0.25, 0.2929], ["Sr", "4c", 0.3556, 0.25, 0.0026], ["In", "4c", 0.0528, 0.25, 0.7019], ["P", "4c", 0.0457, 0.25, 0.3543], ["P", "4c", 0.0958, 0.25, 0.884], ["P", "4c", 0.2404, 0.25, 0.6283]]}}, "values": {"formation_energy_eV_per_atom": -1.168, "energy_above_hull_meV_per_atom": 0, "cohesive_energy_eV_per_atom": 3.9, "band_gap_eV": 1.06, "gap_is_direct": true, "least_direct_gap_eV": 1.06, "density_g_per_cm3": 4.08, "volume_Å3_per_atom": 27.37, "magnetic_order": "none", "dimensions_of_bonding": 3, "is_polar": false, "nearest_neighbours_Å": {"In–P": 2.59, "Sr–P": 3.01}, "neighbours": {"Sr1": "6 P at 3.05 to 3.50 Å [SrP₆ octahedron, uneven bonds, angles 83 to 96°]", "Sr2": "5 P (2 at 3.01, 1 at 3.04 and 2 at 3.15 Å) and 2 In at 3.35 Å", "Sr3": "6 P (5 at 3.04 to 3.21 and 1 at 3.72 Å) and 3 In (2 at 3.69 and 1 at 3.79 Å) [SrP₆ octahedron, uneven bonds, angles 83 to 95°]", "In": "4 P (1 at 2.59 and 3 at 2.63 Å) and 2 Sr at 3.35 Å [InP₄ tetrahedron, angles 101 to 114°]", "P1": "2 In at 2.63 Å (110° apart) and 5 Sr at 3.04 to 3.50 Å", "P2": "1 In at 2.59 Å and 6 Sr (5 at 3.01 to 3.06 and 1 at 3.72 Å)", "P3": "1 In at 2.63 Å and 6 Sr (2 at 3.04, 2 at 3.15 and 2 at 3.22 Å)"}, "shortest_distances_of_other_pairs_Å": {"Sr–Sr": 3.67}, "lowest_mixture_of_other_formulas": [{"formula": "Sr11InP9", "space_group": "Iba2", "share_of_atoms": 0.5, "formation_energy_eV_per_atom": -1.266, "structure_is_by_analogy": true}, {"formula": "Sr3In2P4", "space_group": "Pnnm", "share_of_atoms": 0.482, "formation_energy_eV_per_atom": -1.025, "structure_is_from": "the Materials Project"}, {"formula": "SrIn2", "space_group": "P6_3/mmc", "share_of_atoms": 0.018, "formation_energy_eV_per_atom": -0.626, "structure_is_from": "the Materials Project"}], "energy_above_that_mixture_meV_per_atom": -29}, "measured": ["Measured at an unlisted temperature: a = 12.809 Å, b = 4.330 Å and c = 13.866 Å (Zeitschrift für Naturforschung B 42, 1268, 1987; COD 7222864). The relaxed volume is 0.4% smaller. In the measured cell, the relaxed fractional coordinates put every atom within 0.04 Å of its measured place.", "Measured: density 4.06 g/cm³ (orthorhombic, X-ray density).", "Measured: volume 27.47 Å³/atom (diffraction)."], "notes_on_the_results": {"notes": ["Through its 6 P, Sr1 shares faces with 2 Sr, edges with 5 Sr and 2 In, and corners with 13 Sr (Sr–P–Sr 118 to 157°) and 3 In. Through its 5 P, Sr2 shares a face with 1 Sr, edges with 6 Sr and 2 In, and corners with 9 Sr (Sr–P–Sr 118 to 158°) and 2 In. Through its 6 P, Sr3 shares a face with 1 Sr, edges with 7 Sr and 3 In, and corners with 10 Sr (Sr–P–Sr 126 to 158°) and 3 In. Through its 4 P, In shares edges with 7 Sr, and corners with 8 Sr and 2 In (In–P–In 110°).", "Learned potentials relaxed some other structures of this formula and put them higher, and DFT didn't calculate them, so one may still be lower. The nearest is in space group Cmce, and is estimated to lie about 50 meV per atom higher.", "The relaxed crystal is itself among the listed phases, one from the Materials Project, and the Materials Project or the COD lists a sample in its space group.", "No moments survive from a start with parallel spins.", "The band gap is direct, at Γ.", "At its size, the gap in r²SCAN+rVV10 is typically 20 to 40% too narrow, by our tests, and can be under half the real one."]}, "run_times": {"relaxation_and_ground_state": ["r²SCAN+rVV10 single point, 2 runs (28 atoms): 26 s (12 k-points, spin-polarised) and 49 s (48 k-points) on 4 vCPUs.", "r²SCAN+rVV10 relaxation (28 atoms, 12 k-points, 6 steps): 55 s on 4 vCPUs (Intel Xeon 6975P-C).", "r²SCAN+rVV10 single point with band energies, 2 runs (28 atoms, 12 k-points): 18 s (bands at 4 k-points) and 42 s (bands at 45 k-points) on 4 vCPUs.", "Together these used 13 vCPU-minutes."]}}